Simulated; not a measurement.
{"material": "amorphous SiO₂/largely crystalline HfO₂ with an oxide layer of 75% Hg and 25% Ta", "family": "dipole layers between amorphous silica and largely crystalline hafnia", "design": {"dopant": "Hg", "codopant": "Ta", "share": 25}, "added_cations_1e14_per_cm2": {"Hg": 5.44, "Ta": 1.81}, "method": "Learned potentials made this structure. NEP89 quenched the two films, and PET-MAD relaxed them, and then, with every mass set to 25 u, melted the middle of the stack at 5000 K, held it at 3200 K for 4.5 ps, cooled it to 1400 K in 9 ps and then to 100 K, and relaxed it. r²SCAN at 500 eV (PAW, Γ point, dipole correction) then relaxed it for up to 12 steps, towards 0.12 eV/Å. Atoms tagged 0 stayed where the potentials put them, and those tagged 2 moved as one body. The undoped stacks' and crystalline oxides' values were calculated beforehand in the DFT code, with the same PAW files. A threshold shift is the vacuum step of a blank, which is the same stack with a layer of HfO₂, less this stack's.", "check_against_measurements": "This method missed its check: for six elements, differences between mean shifts were 0.32 V off, where 0.25 was allowed and predicting no change gives 0.44. That supports a large change's direction, and not its size. The other quantities are unchecked. No measured shift was compared for Hg.", "limits": "There is no silicon channel, gate metal or fixed charge, and the layer was put at the interface by hand. The potentials have no explicit long-range electrostatics. PET-MAD's energies favour large dipoles more than r²SCAN's do, so it probably exaggerates differences between layers. The slab's free faces can set its gap. The melt's height is fixed by an assumed volume for each oxide, which the added thickness mostly repeats.", "note": "This is one small glass. Its step scatters from glass to glass by 0.6 to 1.2 V, depending on the layer, so only the mean of many is a prediction. A state's shares are as the DFT code divides it among the atoms, and another division would give other shares.", "zero_of_the_shifts": "The blank only adds HfO₂ to HfO₂, which should shift nothing, yet its vacuum step lies 0.26 ± 0.05 V from that of the stack with no layer, for an unknown cause. So the zero of these shifts is unsure by about that much, and those from the blank were mostly more negative than the measured ones.", "r2SCAN": {"vacuum_step_hafnia_less_silica_eV": -1.09, "slab_gap_eV": 2.301, "highest_filled_state_shares": {"O": 0.78, "Si": 0.01, "Hf": 0.03, "Hg": 0.18, "Ta": 0.0}, "lowest_empty_state_shares": {"O": 0.52, "Si": 0.01, "Hf": 0.02, "Hg": 0.43, "Ta": 0.01}, "threshold_shift_V": -0.186, "largest_force_left_eV_per_angstrom": 0.148, "dopants": {"Hg": {"effective_coordination_number": 2.23, "oxygen_bond_angstrom": 2.049, "share_of_its_oxygens_on_Si": 0.45, "share_of_its_oxygens_on_Hf": 0.36}, "Ta": {"effective_coordination_number": 5.26, "oxygen_bond_angstrom": 1.947, "share_of_its_oxygens_on_Si": 0.09, "share_of_its_oxygens_on_Hf": 0.82}}, "Si_O_Si_bridges": 44, "oxygens_on_one_Si": 8, "O_O_bonds": 0}, "structure_from_the_learned_potentials": {"cell_angstrom": [10.5, 10.5, 29.0], "elements": "O O O O O O Si O Si Si Si O O O O O Si Si Si O O O O O O Si Si Si O O O Si O O O O Si O O O O Si O O O O Si Si O O Si Si O O Si O O O O O Si Si Si Si O O O Si O O O Si O O Hf O O Hf Hf Hf O O O Hf O O O O Hf O O O Hf O O Hf O O O O Hf O Hf O O Hf O O O O O O Hf Hf Hf O Hf Hf O O O Hf Hf O Hf O O O Hf O Hf O O O O O O O O Hf Hf O O Hf O O Hg O O Hg O O Hg O O Hg O Ta O Hg O Hg Ta", "tags": "0100011001001011101011011001110111101000011011110111000011000001101010102222111211211221221221212221112212222111221111111222111212112121212222111111111111111111111", "positions_angstrom": [[2.609, 7.785, 8.209], [8.639, 5.426, 11.838], [5.663, 5.964, 8.426], [4.306, 8.141, 6.26], [8.296, 1.01, 6.097], [8.427, 7.972, 12.098], [9.144, 9.424, 12.023], [8.242, 5.737, 7.421], [5.286, 4.387, 8.36], [10.056, 2.578, 11.12], [10.488, 8.053, 6.374], [6.395, 3.799, 7.35], [3.128, 2.953, 11.608], [2.153, 3.563, 5.64], [4.975, 3.641, 9.785], [1.273, 9.7, 9.339], [1.966, 3.498, 12.612], [8.825, 5.439, 5.934], [1.291, 8.109, 9.07], [3.838, 4.085, 7.698], [4.256, 1.154, 9.816], [6.22, 6.6, 11.861], [0.274, 1.742, 5.93], [8.468, 2.286, 11.24], [4.771, 5.646, 13.862], [6.728, 1.001, 6.427], [0.624, 3.317, 6.175], [7.308, 1.2, 11.667], [7.75, 6.86, 9.725], [9.406, 9.637, 10.414], [6.477, 1.127, 8.055], [5.537, 0.422, 9.174], [2.495, 3.129, 14.064], [4.502, 8.216, 13.207], [6.564, 0.417, 10.45], [6.797, 8.0, 7.445], [1.263, 3.827, 9.173], [1.538, 8.068, 5.857], [9.853, 0.628, 8.125], [2.889, 5.972, 6.185], [6.051, 10.086, 6.004], [2.219, 6.027, 10.988], [2.329, 2.623, 9.24], [4.785, 4.361, 5.281], [6.325, 1.882, 12.76], [2.14, 5.12, 9.636], [3.692, 2.628, 10.119], [10.425, 0.06, 9.543], [9.567, 6.902, 5.637], [10.46, 3.794, 10.147], [4.81, 6.724, 12.655], [7.735, 6.693, 11.341], [9.976, 4.324, 5.605], [4.895, 9.647, 8.325], [7.15, 6.618, 8.238], [6.222, 2.207, 5.444], [1.668, 5.103, 12.259], [1.308, 7.313, 10.509], [7.487, 4.775, 5.171], [0.604, 3.731, 7.729], [3.409, 4.463, 6.164], [5.507, 8.925, 7.007], [6.265, 3.812, 5.73], [6.666, 2.007, 14.387], [3.686, 6.46, 11.469], [0.049, 7.833, 8.026], [0.277, 1.273, 10.521], [2.859, 7.511, 6.625], [0.43, 2.848, 12.495], [9.984, 9.557, 6.026], [8.03, 0.017, 12.498], [9.77, 0.587, 6.518], [8.788, 3.597, 21.814], [1.796, 8.848, 21.821], [7.039, 10.262, 22.3], [3.539, 1.202, 23.829], [3.507, 2.189, 19.771], [3.613, 0.727, 18.282], [1.793, 3.321, 19.649], [5.29, 2.349, 23.402], [0.023, 9.975, 20.081], [7.086, 7.492, 19.881], [3.544, 8.893, 23.78], [10.482, 0.66, 18.288], [5.318, 7.149, 18.252], [1.792, 6.126, 22.012], [7.042, 6.453, 23.824], [1.837, 10.055, 18.246], [7.04, 5.012, 22.298], [1.791, 3.598, 21.817], [3.809, 6.493, 16.375], [5.294, 3.595, 21.816], [3.54, 10.261, 22.303], [5.234, 4.694, 18.128], [8.79, 8.846, 21.818], [3.538, 6.012, 18.418], [0.042, 6.452, 23.826], [5.289, 0.874, 22.014], [7.041, 1.203, 23.824], [3.3, 0.989, 16.217], [6.998, 6.018, 18.336], [10.465, 4.771, 20.198], [8.79, 2.35, 23.399], [3.542, 3.644, 23.774], [0.04, 7.401, 20.122], [1.793, 7.597, 23.404], [1.791, 0.876, 22.013], [0.04, 1.204, 23.826], [3.542, 6.451, 23.825], [5.389, 1.941, 18.12], [10.323, 9.613, 13.106], [1.742, 2.104, 17.919], [0.041, 10.263, 22.302], [3.541, 5.012, 22.298], [8.767, 8.588, 19.721], [10.445, 0.02, 16.323], [5.28, 3.324, 19.638], [5.13, 4.895, 15.686], [7.104, 4.724, 19.996], [8.957, 7.096, 18.165], [7.054, 2.185, 20.0], [5.292, 7.598, 23.4], [1.791, 2.349, 23.402], [0.04, 8.894, 23.777], [5.275, 8.592, 19.689], [3.56, 9.974, 20.136], [1.614, 4.861, 18.308], [8.791, 0.873, 22.012], [1.802, 8.695, 19.698], [5.289, 8.846, 21.815], [7.012, 0.732, 18.554], [7.006, 9.999, 20.188], [5.292, 6.124, 22.009], [0.058, 2.21, 19.82], [7.038, 8.895, 23.774], [6.488, 0.554, 15.124], [7.041, 3.646, 23.776], [3.546, 4.709, 20.11], [0.038, 3.645, 23.773], [0.04, 5.013, 22.299], [8.791, 7.598, 23.403], [8.792, 6.125, 22.012], [1.495, 7.268, 18.103], [8.797, 3.279, 19.681], [3.453, 7.462, 19.831], [0.004, 6.583, 15.213], [10.347, 8.618, 15.776], [0.408, 2.624, 15.648], [6.88, 5.627, 16.331], [9.63, 5.941, 13.481], [5.307, 9.945, 18.183], [8.7, 1.916, 18.073], [2.037, 6.428, 15.504], [8.682, 9.921, 18.245], [9.101, 4.622, 18.075], [5.524, 9.585, 14.197], [3.348, 3.961, 16.456], [0.048, 6.081, 18.73], [8.245, 2.481, 14.524], [10.123, 1.026, 14.228], [5.758, 3.135, 15.064], [8.775, 3.639, 16.186], [2.288, 2.535, 15.936]]}, "structure_after_r2SCAN": {"cell_angstrom": [10.5, 10.5, 29.0], "elements": "O O O O O O Si O Si Si Si O O O O O Si Si Si O O O O O O Si Si Si O O O Si O O O O Si O O O O Si O O O O Si Si O O Si Si O O Si O O O O O Si Si Si Si O O O Si O O O Si O O Hf O O Hf Hf Hf O O O Hf O O O O Hf O O O Hf O O Hf O O O O Hf O Hf O O Hf O O O O O O Hf Hf Hf O Hf Hf O O O Hf Hf O Hf O O O Hf O Hf O O O O O O O O Hf Hf O O Hf O O Hg O O Hg O O Hg O O Hg O Ta O Hg O Hg Ta", "tags": "0100011001001011101011011001110111101000011011110111000011000001101010102222111211211221221221212221112212222111221111111222111212112121212222111111111111111111111", "positions_angstrom": [[2.609, 7.785, 8.209], [8.036, 5.195, 11.866], [5.663, 5.964, 8.426], [4.306, 8.141, 6.26], [8.296, 1.01, 6.097], [8.681, 7.695, 11.999], [9.257, 9.199, 11.875], [8.242, 5.737, 7.421], [5.286, 4.387, 8.36], [10.015, 2.497, 11.127], [10.488, 8.053, 6.374], [6.395, 3.799, 7.35], [3.112, 3.002, 11.616], [2.153, 3.563, 5.64], [4.961, 3.673, 9.795], [1.322, 9.738, 9.268], [1.926, 3.597, 12.563], [8.825, 5.439, 5.934], [1.291, 8.142, 9.043], [3.838, 4.085, 7.698], [4.328, 1.186, 9.861], [6.125, 7.1, 11.794], [0.274, 1.742, 5.93], [8.448, 2.098, 11.31], [4.858, 5.479, 13.514], [6.728, 1.001, 6.427], [0.624, 3.317, 6.175], [7.339, 0.916, 11.664], [7.748, 6.824, 9.714], [9.437, 9.509, 10.277], [6.477, 1.127, 8.055], [5.557, 0.395, 9.175], [2.462, 3.405, 14.051], [4.208, 8.078, 13.394], [6.624, 0.216, 10.388], [6.797, 8.0, 7.445], [1.211, 3.796, 9.188], [1.538, 8.068, 5.857], [9.853, 0.628, 8.125], [2.889, 5.972, 6.185], [6.051, 10.086, 6.004], [2.154, 6.083, 10.936], [2.318, 2.621, 9.276], [4.785, 4.361, 5.281], [6.22, 1.407, 12.726], [2.026, 5.13, 9.623], [3.7, 2.645, 10.139], [10.443, 0.03, 9.51], [9.567, 6.902, 5.637], [10.359, 3.693, 10.099], [4.721, 6.773, 12.563], [7.604, 6.669, 11.315], [9.976, 4.324, 5.605], [4.895, 9.647, 8.325], [7.15, 6.618, 8.238], [6.222, 2.207, 5.444], [1.606, 5.187, 12.21], [1.255, 7.37, 10.48], [7.487, 4.775, 5.171], [0.604, 3.731, 7.729], [3.409, 4.463, 6.164], [5.507, 8.925, 7.007], [6.265, 3.812, 5.73], [6.548, 1.709, 14.319], [3.637, 6.524, 11.345], [0.049, 7.833, 8.026], [0.264, 1.19, 10.565], [2.859, 7.511, 6.625], [0.425, 2.897, 12.437], [9.984, 9.557, 6.026], [8.111, -0.284, 12.425], [9.77, 0.587, 6.518], [8.511, 3.232, 21.407], [1.518, 8.483, 21.414], [6.761, 9.897, 21.892], [3.261, 0.837, 23.421], [3.219, 1.833, 19.41], [3.354, 0.378, 17.95], [1.516, 3.009, 19.27], [5.013, 1.984, 22.995], [-0.274, 9.614, 19.677], [6.786, 7.139, 19.51], [3.267, 8.528, 23.372], [10.191, 0.307, 17.936], [5.062, 6.815, 17.81], [1.514, 5.761, 21.604], [6.764, 6.088, 23.416], [1.572, 9.762, 17.888], [6.763, 4.647, 21.891], [1.514, 3.234, 21.41], [3.521, 6.121, 15.923], [5.016, 3.23, 21.408], [3.262, 9.896, 21.896], [5.121, 4.379, 17.778], [8.513, 8.481, 21.41], [3.351, 5.572, 17.961], [-0.236, 6.088, 23.419], [5.012, 0.51, 21.607], [6.763, 0.838, 23.417], [3.121, 0.749, 15.831], [6.764, 5.701, 17.983], [10.191, 4.425, 19.801], [8.512, 1.985, 22.992], [3.264, 3.279, 23.366], [-0.239, 7.05, 19.764], [1.515, 7.232, 22.996], [1.514, 0.511, 21.606], [-0.238, 0.839, 23.419], [3.265, 6.086, 23.417], [5.091, 1.599, 17.753], [10.525, 9.407, 12.838], [1.457, 1.81, 17.544], [-0.237, 9.898, 21.895], [3.264, 4.647, 21.89], [8.461, 8.26, 19.333], [10.151, -0.363, 16.008], [5.025, 2.959, 19.254], [4.971, 4.651, 15.33], [6.881, 4.378, 19.64], [8.659, 6.8, 17.793], [6.791, 1.824, 19.568], [5.014, 7.233, 22.992], [1.513, 1.984, 22.994], [-0.238, 8.529, 23.37], [4.982, 8.232, 19.268], [3.3, 9.601, 19.735], [1.319, 4.585, 17.943], [8.513, 0.508, 21.604], [1.523, 8.329, 19.281], [5.012, 8.482, 21.408], [6.734, 0.39, 18.073], [6.714, 9.65, 19.748], [5.014, 5.759, 21.602], [-0.207, 1.869, 19.44], [6.761, 8.53, 23.367], [6.4, 0.348, 15.258], [6.763, 3.281, 23.368], [3.297, 4.34, 19.684], [-0.24, 3.28, 23.366], [-0.237, 4.648, 21.892], [8.514, 7.233, 22.995], [8.514, 5.76, 21.604], [1.092, 7.026, 17.645], [8.522, 2.928, 19.301], [3.148, 7.085, 19.342], [-0.375, 6.154, 15.157], [10.01, 8.212, 15.612], [0.331, 2.274, 15.203], [6.68, 5.395, 15.944], [9.059, 5.53, 13.544], [5.009, 9.588, 17.754], [8.448, 1.586, 17.676], [1.687, 6.021, 15.163], [8.398, 9.576, 17.843], [8.831, 4.312, 17.704], [5.279, 9.416, 14.384], [3.21, 3.665, 16.511], [-0.241, 5.778, 18.345], [8.107, 2.196, 14.29], [10.488, 0.658, 13.939], [5.544, 2.837, 14.844], [8.631, 3.317, 15.883], [2.17, 2.33, 15.736]]}, "run_times": ["melt and quench of 2 cells with the learned potential PET-MAD, 64 runs (163 atoms): 2,090 to 4,747 s each on 4 vCPUs (AMD EPYC, Intel Xeon).", "r²SCAN relaxation, 121 runs (163 atoms): 178 to 1,068 s each on 16 vCPUs (AMD EPYC, Intel Xeon).", "HSE06 single point, 3 runs (163 atoms): 569 to 988 s each on 16 vCPUs (AMD EPYC, Intel Xeon)."]}